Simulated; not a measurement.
{"title": "On HfF₄(100), one Hf atom takes 4 SCH₃ in exchange for the surface's halide", "sort": "ligand exchange", "process": "A model of a step in thermal atomic layer etching. Materials and reagents are varied systematically, so this pair needn't be a known or workable etch.", "surface": "HfF₄(100). The reacting atom is one of the top Hf atoms, chosen for its low coordination. It starts with 6 F as neighbours, of which 1 F is terminal.", "notation": "Each energy is that of its equation's right side less the left, so it's negative where energy is released. What isn't in square brackets is a gas.", "series": [{"series": "On fluorides and fluorinated surfaces, a metal atom takes 4 SCH₃ in exchange for the surface's halide", "what_changes": "the surface", "here": "HfF₄(100)"}, {"series": "On HfF₄(100), one Hf atom takes 4 of an anionic ligand in exchange for the surface's halide", "what_changes": "the ligand", "here": "SCH₃"}, {"series": "On HfF₄(100), one Hf atom takes one SCH₃ after another", "what_changes": "their number", "here": 4}, {"series": "On fluorides and fluorinated surfaces, a metal atom takes as many SCH₃ as its valence", "what_changes": "the surface", "here": "HfF₄(100)"}], "method": {"slab": "The slab was cut from the crystal, at r²SCAN+rVV10's lattice, as a stoichiometric and nonpolar one whose ending the learned potential PET-MAD chose. Both its sides were relaxed in r²SCAN+rVV10 before its lowest atoms were held. For this record DFT relaxed all but the 54 held atoms of the slab's 160 (Hf₃₂F₁₂₈), in a periodic cell of 12.51 by 12.51 Å at 104° (1.52 nm²) that is 32.5 Å high.", "dft": "Plane-wave PAW DFT in our DFT code, with a cutoff of 570 eV (around which the plane waves fade out), the Γ point alone, Gaussian smearing of 0.02 eV and a dipole correction. Each gas is one molecule in a box, at the same cutoff. Structures were converged on r²SCAN+rVV10's own forces, to 0.03 eV/Å unless a doubt says otherwise, by our optimiser, in which a learned potential only chooses the next point. Each energy is then a single point with a search for lower electronic states, magnetic ones included. The values in HSE06-D3(BJ), rev-vdW-DF2, RPBE and ωB97M-V are such single points on r²SCAN+rVV10's structures, and not those methods' own minima or saddles. RPBE has no dispersion term, so can put a state that dispersion binds, as it does a large adsorbed molecule, far too high.", "search": "Each changed surface was searched with the potential PET-MAD-S 1.6, learned from r²SCAN without spin, with D3(BJ) added, in 432 to 528 relaxations from random starts, short hot dynamics, ligands placed anew and hops of anions. Only forms in which every ligand is whole and bonded to the reacting atom, and no other metal atom has moved by over 1.6 Å, were counted. Those counts include a deeper search, from new starts and with more moves of anions, for the surface with 3 SCH₃ on its Hf atom and 3 F fewer, the surface with 4 SCH₃ on its Hf atom and 4 F fewer and the surface without its Hf atom and 4 F. The vacancy was also searched without the limit on moves, which gained 0.1 eV at most. Molecules' shapes and spins were searched with the learned potential OrbMol-v2. DFT relaxed the lowest one or few of each, and its own lowest is given. A lower form may exist.", "crystal": "The bulk crystal is HfF₄ in the space group C2/c, relaxed in r²SCAN+rVV10, with a 3×3×4 mesh of k-points."}, "known_errors": ["This sort missed our check against the temperatures at which chlorosilanes and TiCl₄ begin to etch fluoride powders, which tests only an order. Over 17 cases, the energy of an atom's whole removal from one flat face in r²SCAN+rVV10 put 28 of 38 like pairs (74%) in the measured order, where the mark was 75% and chance gives 50%. Those cases rest on seven slabs, and no other ligand or sort of surface was tested.", "A search with twice the effort and another seed led DFT to a form of one of the changed surfaces over 0.1 eV lower in 11 of 46 repeated cases (by up to 1.33 eV). Those repeats were made without any deeper search. On halides, slabs with 1.5 to 2.1 times the atoms changed 12 cases' energies by 0.076 eV on average (2.1% of their mean size), and by at most 0.22. VASP, on the same structures and where it found the same total moments, changed 26 cases' energies by 0.035 eV on average (1.3% of their mean size), and by at most 0.18. A finer k-mesh changed 24 cases' energies by 0.007 eV on average (0.2% of their mean size), and by at most 0.08.", "With two or more ligands on the atom, one search alone can miss a far lower form. ", "Molecules and crystals passed our check of the changes between like cases, against measured or tabulated enthalpies, which include the vibrations that these energies lack. r²SCAN+rVV10's mean errors, with their shares of the enthalpies' mean size, were 0.17 eV (5%) for 19 sublimations of halides, 0.10 eV (9%) for 13 gaseous dimers and adducts, 0.31 eV (33%) for 9 gas reactions that each exchange two to four F for Cl (half of it from InF₃ alone) and 0.33 eV (35%) for 4 reactions that form gaseous acetylacetonates. In the first two groups its values mostly lie above the enthalpies. On r²SCAN+rVV10's structures the four shares were 4, 8, 50 and 52% in HSE06-D3(BJ); 11, 10, 39 and 46% in rev-vdW-DF2; 43, 42, 41 and 53% in RPBE; 4, 5, 35 and 24% in ωB97M-V.", "Energies are electronic ones, extrapolated to no smearing, with no zero-point, thermal or entropy terms and no spin–orbit coupling. They hold for this slab and coverage, and the slab's size wasn't varied for this case.", "These are differences between minima. No barrier was calculated, nor any decomposition of the ligands, and each gas is the one written molecule, though some would condense or form larger ones."], "values": [{"quantity": "energy to take up the last ligand from its acid", "definition": "[the surface with 3 SCH₃ on its Hf atom and 3 F fewer] + CH₃SH → [the surface with 4 SCH₃ on its Hf atom and 4 F fewer] + HF", "eV": {"r²SCAN+rVV10": 1.14, "HSE06-D3(BJ)": 0.95, "rev-vdW-DF2": 1.06, "RPBE": 1.75, "ωB97M-V": 1.17}, "agreement": "The 4 methods with dispersion agree on the sign, and span 0.22 eV, or 19% of r²SCAN+rVV10's value. RPBE, without dispersion, has the same sign as r²SCAN+rVV10."}, {"quantity": "energy for the atom to leave with its ligands", "definition": "[the surface with 4 SCH₃ on its Hf atom and 4 F fewer] → [the surface without its Hf atom and 4 F] + Hf(SCH₃)₄", "eV": {"r²SCAN+rVV10": 3.88, "HSE06-D3(BJ)": 3.75, "rev-vdW-DF2": 2.96, "RPBE": -0.44, "ωB97M-V": 3.98}, "agreement": "The 4 methods with dispersion agree on the sign, and span 1.02 eV, or 26% of r²SCAN+rVV10's value. RPBE, without dispersion, has the opposite sign to r²SCAN+rVV10."}, {"quantity": "energy for the atom to leave as its plain halide", "definition": "[the starting surface] → [the surface without its Hf atom and 4 F] + HfF₄", "eV": {"r²SCAN+rVV10": 3.65, "HSE06-D3(BJ)": 3.23, "rev-vdW-DF2": 2.69, "RPBE": 0.81, "ωB97M-V": 3.69}, "agreement": "The 4 methods with dispersion agree on the sign, and span 1.00 eV, or 27% of r²SCAN+rVV10's value. RPBE, without dispersion, has the same sign as r²SCAN+rVV10."}, {"quantity": "energy of the whole removal from this site", "definition": "[the starting surface] + 4 CH₃SH → [the surface without its Hf atom and 4 F] + Hf(SCH₃)₄ + 4 HF", "eV": {"r²SCAN+rVV10": 7.27, "HSE06-D3(BJ)": 6.47, "rev-vdW-DF2": 6.27, "RPBE": 4.78, "ωB97M-V": 7.39}, "agreement": "The 4 methods with dispersion agree on the sign, and span 1.12 eV, or 15% of r²SCAN+rVV10's value. RPBE, without dispersion, has the same sign as r²SCAN+rVV10."}, {"quantity": "energy of the whole removal from the bulk crystal", "definition": "[one Hf atom's share of the bulk crystal] + 4 CH₃SH → Hf(SCH₃)₄ + 4 HF", "eV": {"r²SCAN+rVV10": 6.35, "HSE06-D3(BJ)": 5.62, "rev-vdW-DF2": 5.56, "RPBE": 4.46, "ωB97M-V": 6.48}, "agreement": "The 4 methods with dispersion agree on the sign, and span 0.92 eV, or 14% of r²SCAN+rVV10's value. RPBE, without dispersion, has the same sign as r²SCAN+rVV10."}], "notes": ["In the search for the surface with 3 SCH₃ on its Hf atom and 3 F fewer, the learned potential met a form 0.33 eV below its own lowest, in which a ligand broke up or bonded to another atom than a metal's, and which DFT didn't calculate. That form was passed over, so the state may be metastable.", "In the search for the surface with 4 SCH₃ on its Hf atom and 4 F fewer, the learned potential met a form 0.68 eV below its own lowest, in which a ligand broke up or bonded to another atom than a metal's, and which DFT didn't calculate. That form was passed over, so the state may be metastable."], "states": {"about": "All of these are r²SCAN+rVV10's, unless a key names another method. An atom's number is its place in the cell, and a bonded neighbour is any atom within about 1.3 times the sum of the covalent radii. A slab's gap and edges are those of the whole thin slab at its k-points, surface states and underside included, so they aren't the material's own. Where a molecule has no bound empty level, its LUMO is a state of its box. The dipole is the whole cell's, and is positive where its positive end is on top. Numbers differ from state to state. Positions are those of the reacting atom, its ligands and their bonded neighbours, or of the atoms around a vacancy, with the vacuum along +z.", "each": [{"state": "the starting surface", "formula": "Hf₃₂F₁₂₈", "bonded_neighbours_Å": {"Hf30": "F148 1.87, F128 2.01, F134 2.02, F117 2.02, F139 2.04, F109 2.11"}, "bonds_that_tie_it_to_the_surface_Å": {"Hf30": [2.01, 2.02, 2.02, 2.04, 2.11]}, "bader_charges_e": {"Hf30": 2.91}, "gap_eV": {"r²SCAN+rVV10": 6.05, "HSE06-D3(BJ)": 7.61}, "band_edges_from_the_vacuum_eV": {"r²SCAN+rVV10": {"highest_filled": -10.83, "lowest_empty": -4.78}, "HSE06-D3(BJ)": {"highest_filled": -11.99, "lowest_empty": -4.38}}, "dipole_e_Å": 0.0, "positions_Å": "Hf30 4.20 6.51 17.83; F109 5.38 6.00 16.17; F117 4.10 4.52 18.15; F128 5.95 7.34 18.35; F134 3.69 8.34 17.14; F139 2.76 6.08 16.46; F148 3.32 6.80 19.46"}, {"state": "the surface with 3 SCH₃ on its Hf atom and 3 F fewer", "formula": "Hf₃₂C₃H₉S₃F₁₂₅", "other_starts_relaxed_by_dft_lie_higher_by_eV": [0.0, 0.09, 0.3], "bonded_neighbours_Å": {"Hf30": "F117 2.06, F133 2.07, F138 2.09, F109 2.26, S163 2.40, S168 2.58, S158 2.82"}, "bonds_that_tie_it_to_the_surface_Å": {"Hf30": [2.06, 2.07, 2.09, 2.26]}, "ligands'_bonds_to_metal_atoms_Å": ["SCH₃: S158–Hf24 2.60, S158–Hf30 2.82", "SCH₃: S163–Hf30 2.40", "SCH₃: S168–Hf21 2.66, S168–Hf30 2.58"], "rise_from_its_starting_place_Å": 0.18, "bader_charges_e": {"Hf30": 2.57, "S158": -0.61, "S163": -0.56, "S168": -0.63, "sum over the ligands": -1.47}, "gap_eV": {"r²SCAN+rVV10": 2.62, "HSE06-D3(BJ)": 3.53}, "dipole_e_Å": 0.81}, {"state": "the surface with 4 SCH₃ on its Hf atom and 4 F fewer", "formula": "Hf₃₂C₄H₁₂S₄F₁₂₄", "other_starts_relaxed_by_dft_lie_higher_by_eV": [0.18, 0.18, 0.24, 0.24], "bonded_neighbours_Å": {"Hf30": "F140 2.13, F132 2.16, F109 2.17, S162 2.40, S167 2.60, S157 2.65, S172 2.71"}, "bonds_that_tie_it_to_the_surface_Å": {"Hf30": [2.13, 2.16, 2.17]}, "ligands'_bonds_to_metal_atoms_Å": ["SCH₃: S157–Hf21 2.68, S157–Hf30 2.65", "SCH₃: S162–Hf30 2.40", "SCH₃: S167–Hf24 2.61, S167–Hf30 2.60", "SCH₃: S172–Hf24 2.75, S172–Hf30 2.71, S172–Hf31 2.69"], "rise_from_its_starting_place_Å": 0.46, "bader_charges_e": {"Hf30": 2.47, "S157": -0.63, "S162": -0.56, "S167": -0.62, "S172": -0.64, "sum over the ligands": -1.94}, "gap_eV": {"r²SCAN+rVV10": 2.92, "HSE06-D3(BJ)": 3.83}, "band_edges_from_the_vacuum_eV": {"r²SCAN+rVV10": {"highest_filled": -6.63, "lowest_empty": -3.71}, "HSE06-D3(BJ)": {"highest_filled": -7.13, "lowest_empty": -3.3}}, "dipole_e_Å": 0.91, "positions_Å": "Hf21 7.71 8.72 17.86; Hf24 3.02 2.76 17.77; Hf30 4.71 6.74 18.29; Hf31 1.41 5.21 15.07; F109 5.46 6.11 16.35; F132 3.47 8.17 17.25; F140 5.68 8.62 18.08; S157 7.28 6.22 18.72; C158 7.73 6.18 20.49; H159 7.89 5.14 20.76; H160 8.65 6.73 20.61; H161 6.94 6.62 21.09; S162 4.24 7.39 20.56; C163 4.82 9.07 20.96; H164 4.42 9.79 20.25; H165 4.45 9.30 21.96; H166 5.90 9.10 20.96; S167 4.27 4.41 19.35; C168 5.27 3.77 20.72; H169 4.84 2.82 21.01; H170 6.30 3.62 20.40; H171 5.21 4.50 21.53; S172 2.46 5.44 17.53; C173 1.31 6.03 18.82; H174 0.32 5.63 18.62; H175 1.68 5.64 19.76; H176 1.31 7.11 18.84"}, {"state": "CH₃SH", "formula": "CH₄S", "bonded_neighbours_Å": {"H1": "S2 1.34"}, "bader_charges_e": {"H1": -0.06, "S2": 0.02}}, {"state": "HF", "formula": "HF", "bonded_neighbours_Å": {"H1": "F2 0.92"}, "bader_charges_e": {"H1": 0.72, "F2": -0.72}}, {"state": "the surface without its Hf atom and 4 F", "formula": "Hf₃₁F₁₂₄", "other_starts_relaxed_by_dft_lie_higher_by_eV": [0.05, 0.13, 0.31], "bonded_neighbours_Å": {"F136": "Hf30 1.91", "F115": "Hf24 1.88", "Hf21": "F126 1.88, F138 1.89, F108 2.01, F109 2.11, F125 2.13, F112 2.14", "Hf24": "F115 1.88, F140 1.89, F141 2.03, F116 2.07, F121 2.11, F130 2.13", "Hf29": "F143 1.86, F129 2.03, F123 2.05, F128 2.06, F127 2.06, F137 2.08", "Hf22": "F52 2.02, F50 2.03, F112 2.04, F53 2.04, F45 2.08, F118 2.08, F111 2.09", "F126": "Hf21 1.88", "Hf25": "F139 1.88, F131 1.91, F122 2.13, F141 2.14, F117 2.15, F114 2.16, F108 2.20"}, "gap_eV": {"r²SCAN+rVV10": 5.8, "HSE06-D3(BJ)": 7.39}, "dipole_e_Å": -0.1, "positions_Å": "Hf21 -1.84 -3.47 17.81; Hf22 -2.16 -6.42 15.01; Hf24 2.93 2.53 17.92; Hf25 -0.41 0.39 17.89; Hf29 2.57 10.26 16.90; F115 2.97 4.06 19.01; F126 -1.27 -4.56 19.22; F136 2.88 6.15 16.21"}, {"state": "Hf(SCH₃)₄", "formula": "HfC₄H₁₂S₄", "other_starts_relaxed_by_dft_lie_higher_by_eV": [0.05], "bonded_neighbours_Å": {"Hf1": "S17 2.39, S7 2.39, S2 2.40, S12 2.41"}, "bader_charges_e": {"Hf1": 2.12, "S2": -0.54, "S7": -0.55, "S12": -0.58, "S17": -0.56}, "homo_lumo_gap_eV": {"r²SCAN+rVV10": 3.72, "HSE06-D3(BJ)": 4.51}, "positions_Å": "Hf1 9.37 9.75 8.13; S2 10.48 10.45 6.12; C3 11.91 10.82 7.20; H4 12.09 11.90 7.22; H5 11.78 10.49 8.25; H6 12.79 10.30 6.83; S7 7.05 9.39 7.66; C8 6.83 11.16 7.20; H9 7.73 11.76 7.38; H10 6.57 11.22 6.15; H11 6.02 11.57 7.81; S12 9.68 11.34 9.92; C13 8.14 11.14 10.90; H14 8.40 11.36 11.94; H15 7.39 11.86 10.56; H16 7.75 10.13 10.83; S17 10.25 7.65 8.86; C18 10.00 6.79 7.26; H19 9.32 7.32 6.60; H20 9.57 5.81 7.47; H21 10.96 6.68 6.76"}, {"state": "HfF₄", "formula": "HfF₄", "bonded_neighbours_Å": {"Hf1": "F5 1.89, F2 1.89, F4 1.89, F3 1.89"}, "bader_charges_e": {"Hf1": 2.78, "F5": -0.69}}]}, "run_times": ["r²SCAN+rVV10 relaxation in our DFT code, with the learned potential PET-MAD choosing the steps, 18 runs (155 to 176 atoms): 59 to 1,262 s each on 16 vCPUs (AMD EPYC, Intel Xeon).", "r²SCAN+rVV10 single point in our DFT code, with a search for lower electronic states, 18 runs (155 to 176 atoms): 144 to 756 s each on 16 vCPUs (AMD EPYC, AMD EPYC 9755, Intel Xeon).", "search for low forms with the learned potential PET-MAD and D3(BJ), 9 runs (155 to 176 atoms): 1,837 to 6,636 s each on 16 vCPUs (AMD EPYC, Intel Xeon).", "search for low forms with the learned potential PET-MAD and D3(BJ), 3 runs (155 to 160 atoms): 2,916 to 3,122 s each on 32 vCPUs (AMD EPYC).", "rev-vdW-DF2 single point in our DFT code, with a search for lower electronic states, 5 runs (155 to 176 atoms): 68 to 214 s each on 16 vCPUs (AMD EPYC, Intel Xeon).", "RPBE single point in our DFT code, with a search for lower electronic states, 5 runs (155 to 176 atoms): 55 to 187 s each on 16 vCPUs (AMD EPYC, Intel Xeon).", "HSE06-D3(BJ) single point in our DFT code, with a search for lower electronic states, 2 runs (155 to 160 atoms): 26 to 29 s each on one H200.", "ωB97M-V single point in our DFT code, with a search for lower electronic states, 2 runs (155 to 160 atoms): 72 to 75 s each on one H200.", "HSE06-D3(BJ) single point in our DFT code, with a search for lower electronic states, 3 runs (155 to 176 atoms): 26 to 30 s each on one H100.", "ωB97M-V single point in our DFT code, with a search for lower electronic states, 3 runs (155 to 176 atoms): 77 to 85 s each on one H100.", "search for a molecule's low forms with the learned potential OrbMol-v2, 4 runs (2 to 21 atoms): 11 to 72 s each on 8 vCPUs (AMD EPYC, Intel Xeon).", "r²SCAN+rVV10 relaxation of a molecule in our DFT code, with the learned potential OrbMol-v2 choosing the steps, 5 runs (2 to 21 atoms): 12 to 188 s each on 16 vCPUs (AMD EPYC, Intel Xeon).", "r²SCAN+rVV10 single point of a molecule in our DFT code, with a search for lower electronic states, 3 runs (2 to 6 atoms): 32 to 57 s each on 8 vCPUs (AMD EPYC).", "rev-vdW-DF2 single point of a molecule in our DFT code, with a search for lower electronic states, 3 runs (2 to 6 atoms): 18 to 25 s each on 8 vCPUs (AMD EPYC).", "RPBE single point of a molecule in our DFT code, with a search for lower electronic states, 3 runs (2 to 6 atoms): 9 to 13 s each on 8 vCPUs (AMD EPYC).", "HSE06-D3(BJ) single point of a molecule in our DFT code, with a search for lower electronic states, 2 runs (2 to 6 atoms): 19 to 25 s each on 8 vCPUs (AMD EPYC).", "ωB97M-V single point of a molecule in our DFT code, with a search for lower electronic states, 2 runs (2 to 6 atoms): 66 to 85 s each on 8 vCPUs (AMD EPYC).", "r²SCAN+rVV10 single point of a molecule in our DFT code, with a search for lower electronic states, 2 runs (21 atoms): 102 to 136 s each on 16 vCPUs (AMD EPYC, Intel Xeon).", "rev-vdW-DF2 single point of a molecule in our DFT code, with a search for lower electronic states (21 atoms): 43 s on 16 vCPUs (Intel Xeon).", "RPBE single point of a molecule in our DFT code, with a search for lower electronic states (21 atoms): 27 s on 16 vCPUs (Intel Xeon).", "HSE06-D3(BJ) single point of a molecule in our DFT code, with a search for lower electronic states (21 atoms): 140 s on 16 vCPUs (Intel Xeon).", "ωB97M-V single point of a molecule in our DFT code, with a search for lower electronic states (21 atoms): 416 s on 16 vCPUs (Intel Xeon).", "HSE06-D3(BJ) single point of a molecule in our DFT code, with a search for lower electronic states (5 atoms): 11 s on one H200.", "ωB97M-V single point of a molecule in our DFT code, with a search for lower electronic states (5 atoms): 17 s on one H100.", "r²SCAN+rVV10 single point of the bulk crystal in our DFT code, with a search for lower electronic states (30 atoms): 32 s on 16 vCPUs (AMD EPYC).", "rev-vdW-DF2 single point of the bulk crystal in our DFT code, with a search for lower electronic states (30 atoms): 13 s on 16 vCPUs (AMD EPYC).", "RPBE single point of the bulk crystal in our DFT code, with a search for lower electronic states (30 atoms): 12 s on 16 vCPUs (AMD EPYC).", "HSE06-D3(BJ) single point of the bulk crystal in our DFT code, with a search for lower electronic states (30 atoms): 26 s on one H200.", "ωB97M-V single point of the bulk crystal in our DFT code, with a search for lower electronic states (30 atoms): 43 s on one H200."]}